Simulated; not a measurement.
{"material": "amorphous Si₀.₆Ti₀.₄O₂ on GaN", "family": "amorphous insulators on GaN and silicon carbide", "design": {"channel": "GaN", "host": "Si", "guest": "Ti", "share": 0.4, "nitrogen": 0}, "what": "one periodic stack of amorphous Si₀.₆Ti₀.₄O₂ and GaN(0001), with two interfaces", "formula": "Ga120Ti16H18N120O89Si24", "method": "Quenched from the melt with the learned potential PET-MAD, and partly relaxed in r²SCAN with the channel's inner planes held. The barriers use this stack's line-up, HSE06 edges for the channel, and dielectric-dependent PBE0 edges for the vibrating glass. The channel is two mirrored halves, whose backs are capped with hydrogen and face each other across a gap.", "check_against_measurements": {"summary": "Barriers for holes were compared with 18 photoemission values from three groups, mostly of simple oxides on GaN. A change of insulator within one group's values was 0.63 eV off, against 1.03 eV for predicting no change, but among the metal oxides alone it was hardly better than predicting no change. Barriers for electrons failed the same check (1.6 eV off, no better than no change), and oxynitrides, the interface's own dipole and the other properties are unchecked.", "properties": {"barrier for holes": {"bar": "missed, with an error in a change of 0.63 eV, where 0.5 was allowed and predicting no change gives 1.03", "least_change_taken_as_resolved": "0.65 eV"}}, "failed": {"barrier for electrons": "an error in a change of 1.63 eV, against a bar of 0.50 and 1.60 for predicting no change"}}, "known_limit": "Against 12 measured cases on GaN and SiC, ten of this method's conduction edges were within about 0.8 eV, as often high as low. MgO's was about 3 eV too low, and that of an oxide of Al and Ti 1.5 eV too high. So a change in the barrier for electrons between insulators was no better than predicting none.", "caveats": ["By our own rule, a cell is partly crystallised if its cations' strongest Bragg peak is over half a perfect crystal's. Glassy ones have 0.15 to 0.4 of it, and some lie between.", "The hybrid's gaps of these glasses can miss those of real films by about 2 eV either way. Silica's is 9.9 eV against a measured 8.9 (Afanas'ev and Stesmans, 2000), and MgO's barriers on GaN are 2.3 eV for holes and 0.1 for electrons, against a measured 1.2 and 2.8 (Supardan and colleagues, 2019)."], "against_photoemission": "This very pair wasn't compared. In the check's SiO₂ on GaN, the barrier for holes is within 0.1 eV of the median of 2 series of measurements (whose values span 1.2 eV). This design may miss by another amount.", "quench_ps": 13.8, "partly_crystallised": false, "strongest_bragg_peak_of_the_cations": 0.187, "barriers_ev": {"electrons": 3.18, "holes": 0.732}, "r2scan_gap_at_one_k_point_ev": 0.973, "largest_force_left_ev_angstrom": 0.093, "structure_from_learned_potential": {"lattice_angstrom": [[9.567, 5.524, 0.0], [-9.567, 5.524, 0.0], [0.0, 0.0, 48.429]], "sites_fractional": [["Ga", 0.995, 0.4998, 0.5813], ["Ga", 0.1665, 0.8399, 0.5785], ["Ga", 0.9939, 0.9909, 0.5798], ["Ga", 0.1599, 0.3232, 0.5795], ["Ga", 0.3307, 0.6718, 0.5777], ["Ga", 0.3366, 0.1544, 0.5798], ["Ga", 0.4967, 0.4995, 0.5736], ["Ga", 0.6626, 0.8328, 0.5801], ["Ga", 0.5009, 0.004, 0.5822], ["Ga", 0.6521, 0.3261, 0.5834], ["Ga", 0.8318, 0.6641, 0.5777], ["Ga", 0.8284, 0.1657, 0.5771], ["N", 0.1601, 0.6668, 0.5669], ["N", 0.3367, 0.9941, 0.5641], ["N", 0.1672, 0.1597, 0.5678], ["N", 0.326, 0.4966, 0.568], ["N", 0.4997, 0.8343, 0.5652], ["N", 0.4953, 0.3347, 0.5653], ["N", 0.6645, 0.6664, 0.5662], ["N", 0.8297, 0.9965, 0.5655], ["N", 0.6641, 0.1696, 0.5668], ["N", 0.826, 0.4932, 0.5669], ["N", 0.9957, 0.8306, 0.565], ["N", 0.002, 0.3364, 0.5665], ["Ga", 0.1649, 0.6668, 0.5261], ["Ga", 0.3348, 0.999, 0.5252], ["Ga", 0.1672, 0.165, 0.5264], ["Ga", 0.3312, 0.4996, 0.5254], ["Ga", 0.5009, 0.8352, 0.5259], ["Ga", 0.5005, 0.3322, 0.5253], ["Ga", 0.6679, 0.6685, 0.5252], ["Ga", 0.8326, 0.9991, 0.5257], ["Ga", 0.6648, 0.1668, 0.5265], ["Ga", 0.8319, 0.4977, 0.5266], ["Ga", 1.0, 0.8335, 0.5252], ["Ga", 0.0002, 0.3345, 0.5259], ["N", 0.0, 0.5, 0.5125], ["N", 0.1667, 0.8333, 0.5125], ["N", 0.0, 0.0, 0.5125], ["N", 0.1667, 0.3333, 0.5125], ["N", 0.3333, 0.6667, 0.5125], ["N", 0.3333, 0.1667, 0.5125], ["N", 0.5, 0.5, 0.5125], ["N", 0.6667, 0.8333, 0.5125], ["N", 0.5, 0.0, 0.5125], ["N", 0.6667, 0.3333, 0.5125], ["N", 0.8333, 0.6667, 0.5125], ["N", 0.8333, 0.1667, 0.5125], ["Ga", 0.0, 0.5, 0.4721], ["Ga", 0.1667, 0.8333, 0.4721], ["Ga", 0.0, 0.0, 0.4721], ["Ga", 0.1667, 0.3333, 0.4721], ["Ga", 0.3333, 0.6667, 0.4721], ["Ga", 0.3333, 0.1667, 0.4721], ["Ga", 0.5, 0.5, 0.4721], ["Ga", 0.6667, 0.8333, 0.4721], ["Ga", 0.5, 0.0, 0.4721], ["Ga", 0.6667, 0.3333, 0.4721], ["Ga", 0.8333, 0.6667, 0.4721], ["Ga", 0.8333, 0.1667, 0.4721], ["N", 0.1667, 0.6667, 0.4589], ["N", 0.3333, 1.0, 0.4589], ["N", 0.1667, 0.1667, 0.4589], ["N", 0.3333, 0.5, 0.4589], ["N", 0.5, 0.8333, 0.4589], ["N", 0.5, 0.3333, 0.4589], ["N", 0.6667, 0.6667, 0.4589], ["N", 0.8333, 1.0, 0.4589], ["N", 0.6667, 0.1667, 0.4589], ["N", 0.8333, 0.5, 0.4589], ["N", 0.0, 0.8333, 0.4589], ["N", 1.0, 0.3333, 0.4589], ["Ga", 0.1667, 0.6667, 0.4185], ["Ga", 0.3333, 1.0, 0.4185], ["Ga", 0.1667, 0.1667, 0.4185], ["Ga", 0.3333, 0.5, 0.4185], ["Ga", 0.5, 0.8333, 0.4185], ["Ga", 0.5, 0.3333, 0.4185], ["Ga", 0.6667, 0.6667, 0.4185], ["Ga", 0.8333, 1.0, 0.4185], ["Ga", 0.6667, 0.1667, 0.4185], ["Ga", 0.8333, 0.5, 0.4185], ["Ga", 0.0, 0.8333, 0.4185], ["Ga", 1.0, 0.3333, 0.4185], ["N", 0.0, 0.5, 0.4053], ["N", 0.1667, 0.8333, 0.4053], ["N", 0.0, 0.0, 0.4053], ["N", 0.1667, 0.3333, 0.4053], ["N", 0.3333, 0.6667, 0.4053], ["N", 0.3333, 0.1667, 0.4053], ["N", 0.5, 0.5, 0.4053], ["N", 0.6667, 0.8333, 0.4053], ["N", 0.5, 0.0, 0.4053], ["N", 0.6667, 0.3333, 0.4053], ["N", 0.8333, 0.6667, 0.4053], ["N", 0.8333, 0.1667, 0.4053], ["Ga", 0.0, 0.5, 0.3648], ["Ga", 0.1667, 0.8333, 0.3648], ["Ga", 0.0, 0.0, 0.3648], ["Ga", 0.1667, 0.3333, 0.3648], ["Ga", 0.3333, 0.6667, 0.3648], ["Ga", 0.3333, 0.1667, 0.3648], ["Ga", 0.5, 0.5, 0.3648], ["Ga", 0.6667, 0.8333, 0.3648], ["Ga", 0.5, 0.0, 0.3648], ["Ga", 0.6667, 0.3333, 0.3648], ["Ga", 0.8333, 0.6667, 0.3648], ["Ga", 0.8333, 0.1667, 0.3648], ["N", 0.1667, 0.6667, 0.3516], ["N", 0.3333, 1.0, 0.3516], ["N", 0.1667, 0.1667, 0.3516], ["N", 0.3333, 0.5, 0.3516], ["N", 0.5, 0.8333, 0.3516], ["N", 0.5, 0.3333, 0.3516], ["N", 0.6667, 0.6667, 0.3516], ["N", 0.8333, 1.0, 0.3516], ["N", 0.6667, 0.1667, 0.3516], ["N", 0.8333, 0.5, 0.3516], ["N", 0.0, 0.8333, 0.3516], ["N", 1.0, 0.3333, 0.3516], ["H", 0.3333, 1.0, 0.3306], ["H", 0.1667, 0.1667, 0.3306], ["H", 0.3333, 0.5, 0.3306], ["H", 0.5, 0.8333, 0.3306], ["H", 0.6667, 0.6667, 0.3306], ["H", 0.6667, 0.1667, 0.3306], ["H", 0.8333, 0.5, 0.3306], ["H", 0.0, 0.8333, 0.3306], ["H", 1.0, 0.3333, 0.3306], ["Ga", 0.9921, 0.4949, 0.0024], ["Ga", 0.1577, 0.8279, 0.0014], ["Ga", 0.9897, 0.9961, 0.0012], ["Ga", 0.1561, 0.3354, 0.9989], ["Ga", 0.3296, 0.665, 0.9998], ["Ga", 0.3146, 0.1513, 0.9996], ["Ga", 0.4958, 0.4965, 0.9974], ["Ga", 0.6603, 0.8309, 0.0017], ["Ga", 0.492, 0.9963, 0.9985], ["Ga", 0.6562, 0.326, 0.0069], ["Ga", 0.8225, 0.6602, 0.0022], ["Ga", 0.8241, 0.1629, 0.0022], ["N", 0.1595, 0.6629, 0.0133], ["N", 0.3239, 0.992, 0.0136], ["N", 0.1557, 0.1676, 0.0125], ["N", 0.3294, 0.4965, 0.0118], ["N", 0.494, 0.8327, 0.0132], ["N", 0.4855, 0.3228, 0.0117], ["N", 0.6581, 0.6615, 0.0138], ["N", 0.8282, 0.9984, 0.0144], ["N", 0.6551, 0.1599, 0.0148], ["N", 0.8247, 0.493, 0.0148], ["N", 0.9922, 0.83, 0.0136], ["N", 0.991, 0.3305, 0.0145], ["Ga", 0.1668, 0.6669, 0.0539], ["Ga", 0.3331, 0.9993, 0.0537], ["Ga", 0.1652, 0.1675, 0.0533], ["Ga", 0.3331, 0.4996, 0.0527], ["Ga", 0.4991, 0.8337, 0.0535], ["Ga", 0.4962, 0.3324, 0.0537], ["Ga", 0.665, 0.6658, 0.0539], ["Ga", 0.8331, 0.9997, 0.0543], ["Ga", 0.665, 0.1642, 0.0548], ["Ga", 0.8336, 0.4999, 0.0551], ["Ga", 0.9997, 0.8336, 0.0541], ["Ga", 0.9996, 0.3329, 0.0543], ["N", 0.0, 0.5, 0.0668], ["N", 0.1667, 0.8333, 0.0668], ["N", 0.0, 0.0, 0.0668], ["N", 0.1667, 0.3333, 0.0668], ["N", 0.3333, 0.6667, 0.0668], ["N", 0.3333, 0.1667, 0.0668], ["N", 0.5, 0.5, 0.0668], ["N", 0.6667, 0.8333, 0.0668], ["N", 0.5, 0.0, 0.0668], ["N", 0.6667, 0.3333, 0.0668], ["N", 0.8333, 0.6667, 0.0668], ["N", 0.8333, 0.1667, 0.0668], ["Ga", 0.0, 0.5, 0.1073], ["Ga", 0.1667, 0.8333, 0.1073], ["Ga", 0.0, 0.0, 0.1073], ["Ga", 0.1667, 0.3333, 0.1073], ["Ga", 0.3333, 0.6667, 0.1073], ["Ga", 0.3333, 0.1667, 0.1073], ["Ga", 0.5, 0.5, 0.1073], ["Ga", 0.6667, 0.8333, 0.1073], ["Ga", 0.5, 0.0, 0.1073], ["Ga", 0.6667, 0.3333, 0.1073], ["Ga", 0.8333, 0.6667, 0.1073], ["Ga", 0.8333, 0.1667, 0.1073], ["N", 0.1667, 0.6667, 0.1205], ["N", 0.3333, 1.0, 0.1205], ["N", 0.1667, 0.1667, 0.1205], ["N", 0.3333, 0.5, 0.1205], ["N", 0.5, 0.8333, 0.1205], ["N", 0.5, 0.3333, 0.1205], ["N", 0.6667, 0.6667, 0.1205], ["N", 0.8333, 1.0, 0.1205], ["N", 0.6667, 0.1667, 0.1205], ["N", 0.8333, 0.5, 0.1205], ["N", 0.0, 0.8333, 0.1205], ["N", 1.0, 0.3333, 0.1205], ["Ga", 0.1667, 0.6667, 0.1609], ["Ga", 0.3333, 1.0, 0.1609], ["Ga", 0.1667, 0.1667, 0.1609], ["Ga", 0.3333, 0.5, 0.1609], ["Ga", 0.5, 0.8333, 0.1609], ["Ga", 0.5, 0.3333, 0.1609], ["Ga", 0.6667, 0.6667, 0.1609], ["Ga", 0.8333, 1.0, 0.1609], ["Ga", 0.6667, 0.1667, 0.1609], ["Ga", 0.8333, 0.5, 0.1609], ["Ga", 0.0, 0.8333, 0.1609], ["Ga", 1.0, 0.3333, 0.1609], ["N", 0.0, 0.5, 0.1741], ["N", 0.1667, 0.8333, 0.1741], ["N", 0.0, 0.0, 0.1741], ["N", 0.1667, 0.3333, 0.1741], ["N", 0.3333, 0.6667, 0.1741], ["N", 0.3333, 0.1667, 0.1741], ["N", 0.5, 0.5, 0.1741], ["N", 0.6667, 0.8333, 0.1741], ["N", 0.5, 0.0, 0.1741], ["N", 0.6667, 0.3333, 0.1741], ["N", 0.8333, 0.6667, 0.1741], ["N", 0.8333, 0.1667, 0.1741], ["Ga", 0.0, 0.5, 0.2145], ["Ga", 0.1667, 0.8333, 0.2145], ["Ga", 0.0, 0.0, 0.2145], ["Ga", 0.1667, 0.3333, 0.2145], ["Ga", 0.3333, 0.6667, 0.2145], ["Ga", 0.3333, 0.1667, 0.2145], ["Ga", 0.5, 0.5, 0.2145], ["Ga", 0.6667, 0.8333, 0.2145], ["Ga", 0.5, 0.0, 0.2145], ["Ga", 0.6667, 0.3333, 0.2145], ["Ga", 0.8333, 0.6667, 0.2145], ["Ga", 0.8333, 0.1667, 0.2145], ["N", 0.1667, 0.6667, 0.2277], ["N", 0.3333, 1.0, 0.2277], ["N", 0.1667, 0.1667, 0.2277], ["N", 0.3333, 0.5, 0.2277], ["N", 0.5, 0.8333, 0.2277], ["N", 0.5, 0.3333, 0.2277], ["N", 0.6667, 0.6667, 0.2277], ["N", 0.8333, 1.0, 0.2277], ["N", 0.6667, 0.1667, 0.2277], ["N", 0.8333, 0.5, 0.2277], ["N", 0.0, 0.8333, 0.2277], ["N", 1.0, 0.3333, 0.2277], ["H", 0.3333, 1.0, 0.2488], ["H", 0.1667, 0.1667, 0.2488], ["H", 0.3333, 0.5, 0.2488], ["H", 0.5, 0.8333, 0.2488], ["H", 0.6667, 0.6667, 0.2488], ["H", 0.6667, 0.1667, 0.2488], ["H", 0.8333, 0.5, 0.2488], ["H", 0.0, 0.8333, 0.2488], ["H", 1.0, 0.3333, 0.2488], ["O", 0.532, 0.4, 0.8048], ["O", 0.7539, 0.9885, 0.7181], ["Si", 0.5035, 0.8239, 0.6285], ["O", 0.3179, 0.0553, 0.815], ["Si", 0.0092, 0.6728, 0.8875], ["Si", 0.7939, 0.1533, 0.9336], ["O", 0.6782, 0.851, 0.9651], ["O", 0.3878, 0.8819, 0.7759], ["O", 0.8578, 0.4118, 0.6836], ["O", 0.2644, 0.4915, 0.6467], ["Si", 0.0088, 0.4447, 0.6975], ["Ti", 0.3383, 0.675, 0.9266], ["O", 0.3378, 0.0801, 0.6539], ["Si", 0.052, 0.4196, 0.9415], ["Ti", 0.2617, 0.6597, 0.6535], ["O", 0.9315, 0.6217, 0.9177], ["Si", 0.1952, 0.9425, 0.8348], ["O", 0.3188, 0.6765, 0.963], ["O", 0.8977, 0.5833, 0.813], ["Si", 0.9586, 0.6378, 0.9497], ["O", 0.028, 0.3091, 0.6999], ["O", 0.8506, 0.1745, 0.6141], ["Ti", 0.4825, 0.2451, 0.6417], ["O", 0.0443, 0.9231, 0.8272], ["O", 0.224, 0.0715, 0.9668], ["Ti", 0.0725, 0.6155, 0.8165], ["O", 0.6203, 0.8585, 0.763], ["O", 0.3625, 0.592, 0.7665], ["O", 0.0933, 0.799, 0.9596], ["Si", 0.6942, 0.244, 0.754], ["Si", 0.2535, 0.345, 0.644], ["O", 0.8265, 0.0289, 0.9256], ["O", 0.2877, 0.6572, 0.8122], ["Ti", 0.5873, 0.5719, 0.9272], ["O", 0.5497, 0.0288, 0.8207], ["O", 0.9881, 0.5358, 0.8724], ["O", 0.2028, 0.1857, 0.7963], ["Si", 0.7934, 0.8881, 0.9417], ["O", 0.0776, 0.323, 0.7771], ["O", 0.5491, 0.1925, 0.7707], ["O", 0.6759, 0.4836, 0.8493], ["Si", 0.1039, 0.9537, 0.9488], ["O", 0.2139, 0.7961, 0.6488], ["Si", 0.9539, 0.1323, 0.6278], ["O", 0.9055, 0.9617, 0.8651], ["O", 0.6474, 0.125, 0.9209], ["O", 0.0638, 0.9135, 0.658], ["O", 0.4481, 0.8114, 0.8598], ["O", 0.9475, 0.6606, 0.751], ["O", 0.6267, 0.796, 0.6176], ["O", 0.9313, 0.1186, 0.8211], ["O", 0.5319, 0.4908, 0.9612], ["O", 0.2012, 0.2531, 0.6721], ["O", 0.449, 0.7784, 0.6605], ["Ti", 0.7778, 0.6373, 0.7423], ["Ti", 0.4602, 0.7653, 0.7821], ["Si", 0.2322, 0.9531, 0.8966], ["O", 0.1241, 0.2596, 0.6195], ["O", 0.7126, 0.0148, 0.8553], ["O", 0.1721, 0.7843, 0.8967], ["Ti", 0.059, 0.4208, 0.8639], ["O", 0.7961, 0.8579, 0.6738], ["Si", 0.91, 0.8386, 0.8477], ["O", 0.9007, 0.0218, 0.7648], ["O", 0.2366, 0.0065, 0.8661], ["O", 0.7051, 0.6126, 0.7759], ["O", 0.6837, 0.3893, 0.6213], ["O", 0.6749, 0.248, 0.721], ["Si", 0.5707, 0.9165, 0.8387], ["O", 0.53, 0.974, 0.6185], ["O", 0.751, 0.7507, 0.9242], ["Ti", 0.45, 0.0443, 0.7932], ["O", 0.7411, 0.1312, 0.7611], ["O", 0.1155, 0.9674, 0.9162], ["O", 0.4718, 0.1752, 0.6062], ["O", 0.8262, 0.6201, 0.9659], ["Si", 0.8809, 0.0849, 0.8527], ["O", 0.3157, 0.45, 0.8174], ["Ti", 0.2203, 0.49, 0.7899], ["O", 0.937, 0.1363, 0.6602], ["Ti", 0.3628, 0.3079, 0.8173], ["O", 0.5116, 0.5874, 0.8599], ["O", 0.4701, 0.0257, 0.9628], ["O", 0.244, 0.5283, 0.8682], ["Ti", 0.3899, 0.6335, 0.8445], ["O", 0.005, 0.0545, 0.7045], ["O", 0.5664, 0.455, 0.8994], ["Si", 0.5384, 0.4562, 0.8658], ["O", 0.9912, 0.5253, 0.6194], ["O", 0.1834, 0.9458, 0.6098], ["O", 0.3989, 0.3155, 0.8549], ["O", 0.451, 0.8592, 0.9207], ["O", 0.8505, 0.6835, 0.6157], ["O", 0.1719, 0.7864, 0.8341], ["Ti", 0.0291, 0.1507, 0.7891], ["O", 0.1358, 0.5724, 0.6818], ["Si", 0.843, 0.9222, 0.7048], ["Ti", 0.8473, 0.5314, 0.6359], ["O", 0.1518, 0.5331, 0.9198], ["O", 0.9441, 0.7525, 0.8712], ["O", 0.705, 0.4931, 0.7165], ["O", 0.447, 0.6027, 0.9207], ["O", 0.0511, 0.4436, 0.8275], ["O", 0.3767, 0.0425, 0.9133], ["O", 0.8217, 0.7989, 0.7252], ["O", 0.3923, 0.3459, 0.6332], ["O", 0.9954, 0.516, 0.9621], ["Si", 0.0464, 0.1889, 0.6856], ["O", 0.0877, 0.5725, 0.7793], ["O", 0.9632, 0.23, 0.8701], ["O", 0.7911, 0.1674, 0.9665], ["O", 0.5553, 0.7937, 0.8169], ["O", 0.9415, 0.9857, 0.6174], ["O", 0.8538, 0.6428, 0.6646], ["Si", 0.2056, 0.9342, 0.6428], ["O", 0.3489, 0.7052, 0.6147], ["O", 0.1161, 0.3559, 0.9629], ["O", 0.7767, 0.7389, 0.8293], ["O", 0.0133, 0.4846, 0.7293], ["O", 0.9195, 0.306, 0.9241], ["O", 0.5911, 0.3122, 0.6736], ["Si", 0.7559, 0.9988, 0.7517], ["Ti", 0.8838, 0.8062, 0.6488], ["Si", 0.7036, 0.369, 0.6985], ["O", 0.8121, 0.3953, 0.7659], ["Si", 0.4879, 0.0135, 0.9298], ["O", 0.9532, 0.9407, 0.9599], ["Ti", 0.7216, 0.5651, 0.8135], ["Si", 0.9633, 0.5259, 0.7566]]}, "structure_after_r2scan": {"lattice_angstrom": [[9.567, 5.524, 0.0], [-9.567, 5.524, 0.0], [0.0, 0.0, 48.429]], "sites_fractional": [["Ga", 0.0002, 0.501, 0.5805], ["Ga", 0.1734, 0.8407, 0.5789], ["Ga", 0.9988, 0.9934, 0.5797], ["Ga", 0.1663, 0.326, 0.58], ["Ga", 0.3368, 0.6753, 0.5786], ["Ga", 0.344, 0.1577, 0.5799], ["Ga", 0.5018, 0.5022, 0.5742], ["Ga", 0.6669, 0.8344, 0.5793], ["Ga", 0.5068, 0.0091, 0.5826], ["Ga", 0.657, 0.327, 0.5831], ["Ga", 0.8368, 0.6663, 0.5779], ["Ga", 0.835, 0.1669, 0.5781], ["N", 0.1662, 0.6684, 0.5668], ["N", 0.3413, 0.9967, 0.5641], ["N", 0.1724, 0.1619, 0.5678], ["N", 0.3311, 0.4996, 0.5682], ["N", 0.5039, 0.8372, 0.5651], ["N", 0.5001, 0.3376, 0.5653], ["N", 0.6695, 0.6678, 0.5659], ["N", 0.8351, 0.9984, 0.5655], ["N", 0.6719, 0.1718, 0.5667], ["N", 0.8309, 0.4959, 0.5666], ["N", 0.0022, 0.833, 0.5655], ["N", 0.0075, 0.3373, 0.5665], ["Ga", 0.1659, 0.6672, 0.5263], ["Ga", 0.3353, 0.9993, 0.5253], ["Ga", 0.1679, 0.1653, 0.5266], ["Ga", 0.3317, 0.5, 0.5258], ["Ga", 0.501, 0.8356, 0.526], ["Ga", 0.5008, 0.3326, 0.5254], ["Ga", 0.6683, 0.6684, 0.5253], ["Ga", 0.8332, 0.9996, 0.5258], ["Ga", 0.6661, 0.1669, 0.5267], ["Ga", 0.8323, 0.4982, 0.5266], ["Ga", 0.0008, 0.8338, 0.5256], ["Ga", 0.0008, 0.3345, 0.5261], ["N", 0.0, 0.5, 0.5125], ["N", 0.1667, 0.8333, 0.5125], ["N", 0.0, 0.0, 0.5125], ["N", 0.1667, 0.3333, 0.5125], ["N", 0.3333, 0.6667, 0.5125], ["N", 0.3333, 0.1667, 0.5125], ["N", 0.5, 0.5, 0.5125], ["N", 0.6667, 0.8333, 0.5125], ["N", 0.5, 0.0, 0.5125], ["N", 0.6667, 0.3333, 0.5125], ["N", 0.8333, 0.6667, 0.5125], ["N", 0.8333, 0.1667, 0.5125], ["Ga", 0.0, 0.5, 0.4721], ["Ga", 0.1667, 0.8333, 0.4721], ["Ga", 0.0, 0.0, 0.4721], ["Ga", 0.1667, 0.3333, 0.4721], ["Ga", 0.3333, 0.6667, 0.4721], ["Ga", 0.3333, 0.1667, 0.4721], ["Ga", 0.5, 0.5, 0.4721], ["Ga", 0.6667, 0.8333, 0.4721], ["Ga", 0.5, 0.0, 0.4721], ["Ga", 0.6667, 0.3333, 0.4721], ["Ga", 0.8333, 0.6667, 0.4721], ["Ga", 0.8333, 0.1667, 0.4721], ["N", 0.1667, 0.6667, 0.4589], ["N", 0.3333, 1.0, 0.4589], ["N", 0.1667, 0.1667, 0.4589], ["N", 0.3333, 0.5, 0.4589], ["N", 0.5, 0.8333, 0.4589], ["N", 0.5, 0.3333, 0.4589], ["N", 0.6667, 0.6667, 0.4589], ["N", 0.8333, 1.0, 0.4589], ["N", 0.6667, 0.1667, 0.4589], ["N", 0.8333, 0.5, 0.4589], ["N", 0.0, 0.8333, 0.4589], ["N", 1.0, 0.3333, 0.4589], ["Ga", 0.1667, 0.6667, 0.4185], ["Ga", 0.3333, 1.0, 0.4185], ["Ga", 0.1667, 0.1667, 0.4185], ["Ga", 0.3333, 0.5, 0.4185], ["Ga", 0.5, 0.8333, 0.4185], ["Ga", 0.5, 0.3333, 0.4185], ["Ga", 0.6667, 0.6667, 0.4185], ["Ga", 0.8333, 1.0, 0.4185], ["Ga", 0.6667, 0.1667, 0.4185], ["Ga", 0.8333, 0.5, 0.4185], ["Ga", 0.0, 0.8333, 0.4185], ["Ga", 1.0, 0.3333, 0.4185], ["N", 0.0, 0.5, 0.4053], ["N", 0.1667, 0.8333, 0.4053], ["N", 0.0, 0.0, 0.4053], ["N", 0.1667, 0.3333, 0.4053], ["N", 0.3333, 0.6667, 0.4053], ["N", 0.3333, 0.1667, 0.4053], ["N", 0.5, 0.5, 0.4053], ["N", 0.6667, 0.8333, 0.4053], ["N", 0.5, 0.0, 0.4053], ["N", 0.6667, 0.3333, 0.4053], ["N", 0.8333, 0.6667, 0.4053], ["N", 0.8333, 0.1667, 0.4053], ["Ga", 0.0, 0.5, 0.3648], ["Ga", 0.1667, 0.8333, 0.3648], ["Ga", 0.0, 0.0, 0.3648], ["Ga", 0.1667, 0.3333, 0.3648], ["Ga", 0.3333, 0.6667, 0.3648], ["Ga", 0.3333, 0.1667, 0.3648], ["Ga", 0.5, 0.5, 0.3648], ["Ga", 0.6667, 0.8333, 0.3648], ["Ga", 0.5, 0.0, 0.3648], ["Ga", 0.6667, 0.3333, 0.3648], ["Ga", 0.8333, 0.6667, 0.3648], ["Ga", 0.8333, 0.1667, 0.3648], ["N", 0.1667, 0.6667, 0.3516], ["N", 0.3333, 1.0, 0.3516], ["N", 0.1667, 0.1667, 0.3516], ["N", 0.3333, 0.5, 0.3516], ["N", 0.5, 0.8333, 0.3516], ["N", 0.5, 0.3333, 0.3516], ["N", 0.6667, 0.6667, 0.3516], ["N", 0.8333, 1.0, 0.3516], ["N", 0.6667, 0.1667, 0.3516], ["N", 0.8333, 0.5, 0.3516], ["N", 0.0, 0.8333, 0.3516], ["N", 1.0, 0.3333, 0.3516], ["H", 0.3333, 1.0, 0.3306], ["H", 0.1667, 0.1667, 0.3306], ["H", 0.3333, 0.5, 0.3306], ["H", 0.5, 0.8333, 0.3306], ["H", 0.6667, 0.6667, 0.3306], ["H", 0.6667, 0.1667, 0.3306], ["H", 0.8333, 0.5, 0.3306], ["H", 0.0, 0.8333, 0.3306], ["H", 1.0, 0.3333, 0.3306], ["Ga", 0.998, 0.4977, 0.0015], ["Ga", 0.1637, 0.8311, 0.0009], ["Ga", 0.9956, 0.9991, 0.0006], ["Ga", 0.1637, 0.3396, 0.9988], ["Ga", 0.336, 0.6687, 0.9993], ["Ga", 0.3227, 0.1566, 0.9994], ["Ga", 0.5029, 0.5011, 0.9973], ["Ga", 0.667, 0.8351, 0.0009], ["Ga", 0.4984, 0.0006, 0.9981], ["Ga", 0.6611, 0.3273, 0.0051], ["Ga", 0.8283, 0.6627, 0.0003], ["Ga", 0.8312, 0.167, 0.0019], ["N", 0.1649, 0.666, 0.013], ["N", 0.3295, 0.995, 0.0133], ["N", 0.1613, 0.17, 0.0124], ["N", 0.3364, 0.5009, 0.012], ["N", 0.5011, 0.8371, 0.013], ["N", 0.4919, 0.3265, 0.0119], ["N", 0.6663, 0.6665, 0.0134], ["N", 0.8346, 0.0023, 0.0141], ["N", 0.6621, 0.1631, 0.0146], ["N", 0.8295, 0.4955, 0.0138], ["N", 0.9973, 0.8325, 0.0131], ["N", 0.9984, 0.3351, 0.0144], ["Ga", 0.1673, 0.6671, 0.0536], ["Ga", 0.3335, 0.9993, 0.0534], ["Ga", 0.1656, 0.1678, 0.0531], ["Ga", 0.334, 0.5002, 0.0527], ["Ga", 0.5001, 0.8344, 0.0532], ["Ga", 0.4973, 0.3327, 0.0534], ["Ga", 0.6662, 0.6666, 0.0534], ["Ga", 0.8337, 0.0002, 0.054], ["Ga", 0.6656, 0.1648, 0.0544], ["Ga", 0.8338, 0.5002, 0.0544], ["Ga", 0.9998, 0.8335, 0.0537], ["Ga", 0.0004, 0.3336, 0.054], ["N", 0.0, 0.5, 0.0668], ["N", 0.1667, 0.8333, 0.0668], ["N", 0.0, 0.0, 0.0668], ["N", 0.1667, 0.3333, 0.0668], ["N", 0.3333, 0.6667, 0.0668], ["N", 0.3333, 0.1667, 0.0668], ["N", 0.5, 0.5, 0.0668], ["N", 0.6667, 0.8333, 0.0668], ["N", 0.5, 0.0, 0.0668], ["N", 0.6667, 0.3333, 0.0668], ["N", 0.8333, 0.6667, 0.0668], ["N", 0.8333, 0.1667, 0.0668], ["Ga", 0.0, 0.5, 0.1073], ["Ga", 0.1667, 0.8333, 0.1073], ["Ga", 0.0, 0.0, 0.1073], ["Ga", 0.1667, 0.3333, 0.1073], ["Ga", 0.3333, 0.6667, 0.1073], ["Ga", 0.3333, 0.1667, 0.1073], ["Ga", 0.5, 0.5, 0.1073], ["Ga", 0.6667, 0.8333, 0.1073], ["Ga", 0.5, 0.0, 0.1073], ["Ga", 0.6667, 0.3333, 0.1073], ["Ga", 0.8333, 0.6667, 0.1073], ["Ga", 0.8333, 0.1667, 0.1073], ["N", 0.1667, 0.6667, 0.1205], ["N", 0.3333, 1.0, 0.1205], ["N", 0.1667, 0.1667, 0.1205], ["N", 0.3333, 0.5, 0.1205], ["N", 0.5, 0.8333, 0.1205], ["N", 0.5, 0.3333, 0.1205], ["N", 0.6667, 0.6667, 0.1205], ["N", 0.8333, 1.0, 0.1205], ["N", 0.6667, 0.1667, 0.1205], ["N", 0.8333, 0.5, 0.1205], ["N", 0.0, 0.8333, 0.1205], ["N", 1.0, 0.3333, 0.1205], ["Ga", 0.1667, 0.6667, 0.1609], ["Ga", 0.3333, 1.0, 0.1609], ["Ga", 0.1667, 0.1667, 0.1609], ["Ga", 0.3333, 0.5, 0.1609], ["Ga", 0.5, 0.8333, 0.1609], ["Ga", 0.5, 0.3333, 0.1609], ["Ga", 0.6667, 0.6667, 0.1609], ["Ga", 0.8333, 1.0, 0.1609], ["Ga", 0.6667, 0.1667, 0.1609], ["Ga", 0.8333, 0.5, 0.1609], ["Ga", 0.0, 0.8333, 0.1609], ["Ga", 1.0, 0.3333, 0.1609], ["N", 0.0, 0.5, 0.1741], ["N", 0.1667, 0.8333, 0.1741], ["N", 0.0, 0.0, 0.1741], ["N", 0.1667, 0.3333, 0.1741], ["N", 0.3333, 0.6667, 0.1741], ["N", 0.3333, 0.1667, 0.1741], ["N", 0.5, 0.5, 0.1741], ["N", 0.6667, 0.8333, 0.1741], ["N", 0.5, 0.0, 0.1741], ["N", 0.6667, 0.3333, 0.1741], ["N", 0.8333, 0.6667, 0.1741], ["N", 0.8333, 0.1667, 0.1741], ["Ga", 0.0, 0.5, 0.2145], ["Ga", 0.1667, 0.8333, 0.2145], ["Ga", 0.0, 0.0, 0.2145], ["Ga", 0.1667, 0.3333, 0.2145], ["Ga", 0.3333, 0.6667, 0.2145], ["Ga", 0.3333, 0.1667, 0.2145], ["Ga", 0.5, 0.5, 0.2145], ["Ga", 0.6667, 0.8333, 0.2145], ["Ga", 0.5, 0.0, 0.2145], ["Ga", 0.6667, 0.3333, 0.2145], ["Ga", 0.8333, 0.6667, 0.2145], ["Ga", 0.8333, 0.1667, 0.2145], ["N", 0.1667, 0.6667, 0.2277], ["N", 0.3333, 1.0, 0.2277], ["N", 0.1667, 0.1667, 0.2277], ["N", 0.3333, 0.5, 0.2277], ["N", 0.5, 0.8333, 0.2277], ["N", 0.5, 0.3333, 0.2277], ["N", 0.6667, 0.6667, 0.2277], ["N", 0.8333, 1.0, 0.2277], ["N", 0.6667, 0.1667, 0.2277], ["N", 0.8333, 0.5, 0.2277], ["N", 0.0, 0.8333, 0.2277], ["N", 1.0, 0.3333, 0.2277], ["H", 0.3333, 1.0, 0.2488], ["H", 0.1667, 0.1667, 0.2488], ["H", 0.3333, 0.5, 0.2488], ["H", 0.5, 0.8333, 0.2488], ["H", 0.6667, 0.6667, 0.2488], ["H", 0.6667, 0.1667, 0.2488], ["H", 0.8333, 0.5, 0.2488], ["H", 0.0, 0.8333, 0.2488], ["H", 1.0, 0.3333, 0.2488], ["O", 0.5591, 0.4012, 0.8072], ["O", 0.7799, 0.9777, 0.7206], ["Si", 0.52, 0.8334, 0.6284], ["O", 0.3433, 0.0806, 0.8148], ["Si", 0.0472, 0.6933, 0.8863], ["Si", 0.821, 0.1751, 0.9332], ["O", 0.6979, 0.8634, 0.9646], ["O", 0.4251, 0.8939, 0.7803], ["O", 0.8895, 0.4146, 0.6892], ["O", 0.2998, 0.5043, 0.6415], ["Si", 0.0409, 0.4444, 0.7013], ["Ti", 0.3693, 0.6988, 0.9264], ["O", 0.3635, 0.0787, 0.6544], ["Si", 0.0805, 0.4403, 0.9413], ["Ti", 0.2868, 0.662, 0.655], ["O", 0.9647, 0.6324, 0.916], ["Si", 0.2197, 0.962, 0.834], ["O", 0.3425, 0.6959, 0.9629], ["O", 0.928, 0.5874, 0.8148], ["Si", 0.9814, 0.6513, 0.9482], ["O", 0.0416, 0.2987, 0.7047], ["O", 0.8723, 0.179, 0.6145], ["Ti", 0.5062, 0.2461, 0.6426], ["O", 0.0676, 0.9401, 0.827], ["O", 0.2455, 0.0895, 0.9655], ["Ti", 0.1018, 0.6232, 0.8212], ["O", 0.6512, 0.8544, 0.7667], ["O", 0.3843, 0.5991, 0.7706], ["O", 0.1125, 0.8135, 0.9589], ["Si", 0.7264, 0.2434, 0.7557], ["Si", 0.2766, 0.3524, 0.644], ["O", 0.8466, 0.0457, 0.9256], ["O", 0.3095, 0.6564, 0.8173], ["Ti", 0.6129, 0.5877, 0.9281], ["O", 0.5536, 0.0286, 0.8286], ["O", 0.0448, 0.5724, 0.8677], ["O", 0.2181, 0.2087, 0.8013], ["Si", 0.8136, 0.9035, 0.9411], ["O", 0.0944, 0.3341, 0.7785], ["O", 0.591, 0.2002, 0.7752], ["O", 0.7127, 0.4912, 0.8519], ["Si", 0.1249, 0.9698, 0.9481], ["O", 0.2295, 0.7924, 0.6532], ["Si", 0.9745, 0.1368, 0.6288], ["O", 0.9231, 0.9672, 0.8654], ["O", 0.6753, 0.1524, 0.9211], ["O", 0.0877, 0.9215, 0.659], ["O", 0.4601, 0.8017, 0.8654], ["O", 0.981, 0.6604, 0.7523], ["O", 0.6348, 0.7964, 0.6163], ["O", 0.928, 0.12, 0.8224], ["O", 0.5536, 0.5037, 0.962], ["O", 0.2226, 0.2702, 0.673], ["O", 0.4741, 0.7859, 0.6604], ["Ti", 0.8123, 0.6368, 0.7439], ["Ti", 0.49, 0.7716, 0.7862], ["Si", 0.2605, 0.9746, 0.8962], ["O", 0.1439, 0.2628, 0.62], ["O", 0.7239, 0.0149, 0.8609], ["O", 0.2069, 0.8071, 0.8968], ["Ti", 0.0822, 0.4206, 0.865], ["O", 0.8204, 0.8584, 0.675], ["Si", 0.9346, 0.85, 0.8475], ["O", 0.9342, 0.0263, 0.7667], ["O", 0.2614, 0.0244, 0.8656], ["O", 0.7374, 0.611, 0.7776], ["O", 0.6932, 0.3877, 0.6207], ["O", 0.6901, 0.2437, 0.7232], ["Si", 0.5801, 0.915, 0.8449], ["O", 0.554, 0.9858, 0.6181], ["O", 0.7763, 0.7674, 0.9237], ["Ti", 0.4809, 0.0554, 0.7976], ["O", 0.7687, 0.1269, 0.7619], ["O", 0.1405, 0.9843, 0.9157], ["O", 0.4803, 0.1751, 0.6058], ["O", 0.8468, 0.6323, 0.9638], ["Si", 0.8899, 0.087, 0.8545], ["O", 0.3593, 0.4657, 0.8209], ["Ti", 0.245, 0.4903, 0.7943], ["O", 0.9606, 0.1434, 0.6612], ["Ti", 0.3923, 0.3121, 0.8209], ["O", 0.5477, 0.5958, 0.8631], ["O", 0.4975, 0.0563, 0.9631], ["O", 0.2657, 0.5074, 0.8708], ["Ti", 0.4132, 0.6266, 0.8483], ["O", 0.0327, 0.0538, 0.7043], ["O", 0.602, 0.468, 0.9024], ["Si", 0.5759, 0.4656, 0.8681], ["O", 0.9992, 0.5271, 0.6183], ["O", 0.2003, 0.9336, 0.6117], ["O", 0.4357, 0.3234, 0.8582], ["O", 0.4855, 0.8852, 0.923], ["O", 0.8558, 0.6834, 0.616], ["O", 0.2052, 0.8105, 0.8316], ["Ti", 0.0441, 0.1637, 0.792], ["O", 0.1653, 0.5523, 0.6817], ["Si", 0.8731, 0.9193, 0.7062], ["Ti", 0.8577, 0.5336, 0.6352], ["O", 0.1812, 0.5564, 0.92], ["O", 0.9779, 0.7704, 0.8709], ["O", 0.7314, 0.4942, 0.718], ["O", 0.4731, 0.6207, 0.9209], ["O", 0.0797, 0.437, 0.8291], ["O", 0.4057, 0.0649, 0.9126], ["O", 0.8622, 0.7976, 0.7256], ["O", 0.4124, 0.3434, 0.6343], ["O", 0.0167, 0.5301, 0.9615], ["Si", 0.0681, 0.1919, 0.6872], ["O", 0.1196, 0.5804, 0.7838], ["O", 0.977, 0.2312, 0.872], ["O", 0.8211, 0.1933, 0.9661], ["O", 0.5764, 0.8026, 0.8218], ["O", 0.959, 0.9892, 0.6179], ["O", 0.8843, 0.6469, 0.6643], ["Si", 0.227, 0.9314, 0.6448], ["O", 0.3601, 0.7245, 0.615], ["O", 0.1427, 0.3756, 0.9628], ["O", 0.8034, 0.7442, 0.8294], ["O", 0.0737, 0.5069, 0.7319], ["O", 0.9503, 0.3255, 0.9233], ["O", 0.6275, 0.3186, 0.6737], ["Si", 0.7847, 0.9936, 0.7541], ["Ti", 0.9089, 0.811, 0.6497], ["Si", 0.7305, 0.3684, 0.7007], ["O", 0.8536, 0.3945, 0.7654], ["Si", 0.5162, 0.0396, 0.9302], ["O", 0.9733, 0.9558, 0.9593], ["Ti", 0.7513, 0.569, 0.815], ["Si", 0.005, 0.5311, 0.7589]]}, "definitions": "The barrier for holes is the channel's valence edge less the insulator's, and that for electrons is the insulator's conduction edge less the channel's. By our own rule, the glass's valence edge passes over one filled level for every 20 anions, which in oxides usually puts it 0.2 to 0.7 eV under the highest, and with nitrogen can put it further. Its conduction edge passes over up to as many empty levels that are spread over fewer than ten atoms.", "run_times": ["r²SCAN and HSE06 on the channel's crystal (4 atoms): 11 s on 16 vCPUs (Intel Xeon).", "melt, quench and vibrations of the glass with PET-MAD, 6 runs (111 atoms): 844 to 1,694 s each on 4 vCPUs (AMD EPYC, Intel Xeon).", "r²SCAN relaxation of the glass in the DFT code, 6 runs (111 atoms): 128 to 650 s each on 16 vCPUs (AMD EPYC).", "levels of the glass in the DFT code, once with HSE06 and twice with dielectric-dependent PBE0, 6 runs (111 atoms): 292 to 588 s each on 16 vCPUs (AMD EPYC, Intel Xeon).", "melt and quench of the insulator on the channel with PET-MAD, 10 runs (297 atoms): 1,269 to 1,766 s each on 16 vCPUs (AMD EPYC).", "r²SCAN relaxation of the stack in the DFT code, 10 runs (387 atoms): 393 to 1,180 s each on 16 vCPUs (AMD EPYC, Intel Xeon)."]}